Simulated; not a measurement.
{"series": "CF2CCHC(CF2)OH* → CF2CCHC(CF2)O* + H*, on the clean faces of conductors", "what_changes": "the face", "about": "These values are gathered from the members' own records, and the series may have further members that aren't given here. A pair of members is compared in the methods that have both. The methods disagree on it if two put it in opposite orders, each by more than any stated margin, and it's otherwise too close to tell if one is within that margin. Signs are counted likewise. A percentage is null where the mean size is within the margin. Agreement between methods doesn't show that they're right.", "quantities": [{"quantity": "the reaction's energy, in eV", "methods_and_checks": ["Plane-wave PAW DFT. rev-vdW-DF2 made the structures and vibrations, from starts that learned potentials proposed, and r²SCAN+rVV10, optB88-vdW and RPBE are single points on those structures. optB88-vdW is close kin to rev-vdW-DF2, so their agreement shows little, and RPBE has no dispersion, so it binds large fragments too weakly. A star marks what is adsorbed. Each fragment is alone in its cell on a clean face, where a film that grows is crowded and rough. Energies are electronic, with no zero-point energy unless they say so. Against 9 binding energies of H, O and small molecules on Ru, Rh and Ir, derived from measurements, the mean absolute error was 0.33 eV (29% of the mean size) in rev-vdW-DF2, 0.49 (43%) in r²SCAN+rVV10, 0.33 (29%) in optB88-vdW and 0.29 (25%) in RPBE. In rev-vdW-DF2, all of them were too strong. RPBE's error is mostly that of NH₃ and two alkanes, which it binds too weakly or not at all. In rev-vdW-DF2, 7 differences between them of over 0.2 eV (0.61 on average) were 25% off, and 100% had the right sign. So rev-vdW-DF2 missed our pass mark (0.2 eV and 25%, with differences under 50% off and 85% right in sign). Trends between faces are barely tested. No measured case had a halogen, a precursor or a large ligand, or was on Mo or a compound."], "members": [{"member": "θ-CuAl₂(001)", "rev-vdW-DF2": -0.78, "r²SCAN+rVV10": -0.68, "optB88-vdW": -0.91, "RPBE": -0.73}, {"member": "θ-CuAl₂(101)", "rev-vdW-DF2": -0.89, "r²SCAN+rVV10": -0.93, "optB88-vdW": -0.97, "RPBE": -0.77}], "agreement": {"margin": 0.05, "all methods but RPBE": {"on_each_member's_sign": {"agree": 2, "disagree": 0}, "on_each_pair's_order": {"agree": 1, "disagree": 0}}, "all methods": {"on_each_member's_sign": {"agree": 2, "disagree": 0}, "on_each_pair's_order": {"agree": 0, "disagree": 0, "too_close_to_tell": 1}}, "r²SCAN+rVV10 against rev-vdW-DF2": {"on_each_member's_sign": {"agree": 2, "disagree": 0}, "on_each_pair's_order": {"agree": 1, "disagree": 0}, "mean_difference": 0.03, "mean_absolute_difference_as_percent_of_the_mean_size": 8.4, "mean_absolute_difference_in_changes_between_members_as_percent_of_their_mean_size": 127.3}, "optB88-vdW against rev-vdW-DF2": {"on_each_member's_sign": {"agree": 2, "disagree": 0}, "on_each_pair's_order": {"agree": 1, "disagree": 0}, "mean_difference": -0.105, "mean_absolute_difference_as_percent_of_the_mean_size": 12.6, "mean_absolute_difference_in_changes_between_members_as_percent_of_their_mean_size": 45.5}, "RPBE against rev-vdW-DF2": {"on_each_member's_sign": {"agree": 2, "disagree": 0}, "on_each_pair's_order": {"agree": 0, "disagree": 0, "too_close_to_tell": 1}, "mean_difference": 0.085, "mean_absolute_difference_as_percent_of_the_mean_size": 10.2, "mean_absolute_difference_in_changes_between_members_as_percent_of_their_mean_size": 63.6}}}, {"quantity": "the barrier, as the rise from the reactants to the highest of them, the top and the products, in eV", "methods_and_checks": ["Plane-wave PAW DFT. rev-vdW-DF2 made the structures and vibrations, from starts that learned potentials proposed, and r²SCAN+rVV10, optB88-vdW and RPBE are single points on those structures. optB88-vdW is close kin to rev-vdW-DF2, so their agreement shows little, and RPBE has no dispersion, so it binds large fragments too weakly. A star marks what is adsorbed. Each fragment is alone in its cell on a clean face, where a film that grows is crowded and rough. Energies are electronic, with no zero-point energy unless they say so. Against 15 barriers of small molecules on Ru, Rh, Ir and NiAl, derived from measurements (three are those of functionals that match molecular beams, one of them RPBE), the mean absolute error was 0.41 eV (46% of the mean size) in rev-vdW-DF2, 0.50 (55%) in r²SCAN+rVV10, 0.35 (39%) in optB88-vdW and 0.16 (18%) in RPBE. On average rev-vdW-DF2 put the 7 from the gas 0.56 eV (77%) too low, the 5 splittings on the surface 0.29 eV (31%) too low and the 3 recombinations 0.28 eV (22%) too high. In rev-vdW-DF2, 29 differences between them of over 0.2 eV (0.87 on average) were 58% off, and 86% had the right sign. So rev-vdW-DF2 missed our pass mark (0.2 eV and 25%, with differences under 50% off and 85% right in sign). RPBE met it. Trends between faces are barely tested. No measured case had a halogen, a precursor or a large ligand, or was on Mo or a silicide."], "members": [{"member": "θ-CuAl₂(001)", "note": "The top moves an atom of the slab by 0.77 Å, so it doesn't simply lie on the face as that was cut.", "rev-vdW-DF2": 0.79, "r²SCAN+rVV10": 0.87, "optB88-vdW": 0.77, "RPBE": 0.87}, {"member": "θ-CuAl₂(101)", "rev-vdW-DF2": 0.54, "r²SCAN+rVV10": 0.57, "optB88-vdW": 0.55, "RPBE": 0.63}], "agreement": {"margin": 0.05, "all methods but RPBE": {"on_each_member's_sign": {"agree": 2, "disagree": 0}, "on_each_pair's_order": {"agree": 1, "disagree": 0}}, "all methods": {"on_each_member's_sign": {"agree": 2, "disagree": 0}, "on_each_pair's_order": {"agree": 1, "disagree": 0}}, "r²SCAN+rVV10 against rev-vdW-DF2": {"on_each_member's_sign": {"agree": 2, "disagree": 0}, "on_each_pair's_order": {"agree": 1, "disagree": 0}, "mean_difference": 0.055, "mean_absolute_difference_as_percent_of_the_mean_size": 8.3, "mean_absolute_difference_in_changes_between_members_as_percent_of_their_mean_size": 20.0}, "optB88-vdW against rev-vdW-DF2": {"on_each_member's_sign": {"agree": 2, "disagree": 0}, "on_each_pair's_order": {"agree": 1, "disagree": 0}, "mean_difference": -0.005, "mean_absolute_difference_as_percent_of_the_mean_size": 2.3, "mean_absolute_difference_in_changes_between_members_as_percent_of_their_mean_size": 12.0}, "RPBE against rev-vdW-DF2": {"on_each_member's_sign": {"agree": 2, "disagree": 0}, "on_each_pair's_order": {"agree": 1, "disagree": 0}, "mean_difference": 0.085, "mean_absolute_difference_as_percent_of_the_mean_size": 12.8, "mean_absolute_difference_in_changes_between_members_as_percent_of_their_mean_size": 4.0}}}]}